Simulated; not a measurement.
{"formula": "Zn3BeS4", "space_group": "I-42m", "property": "second-order optical susceptibility", "method": {"name": "r²SCAN perturbation theory to third order, for the electrons at low frequency with the ions held", "program": "The DFT code, with our own scripts for the figures over directions", "known_error": "In our tests on 17 crystals with gaps over 1.5 eV in r²SCAN, a main entry was typically 15% from the one measured with infrared light and at worst 3 times it, in NaNO₂, and small entries were far rougher."}, "notes": ["The response has local fields but no excitons, and keeps r²SCAN's own gap, which is about 3.4 eV on its k-mesh, though a mesh can miss the band edges.", "d is half of χ⁽²⁾, in Voigt's notation with x, y and z along a, b and c. Symmetry, and Kleinman's at low frequency, gives the entries that aren't listed, and all change sign in the inverted crystal.", "A powder's d is Kurtz and Perry's root mean square over orientations, which ignores phase matching. The largest d is a size, without its sign.", "Miller's ratio is the powder's d over the cube of the mean linear susceptibility.", "A direction in square brackets is a lattice vector's.", "The remaining notes are on the crystal's structure and ground state.", "The gap in r²SCAN is typically 20 to 30% too narrow, by our tests."], "structure": {"cell": {"a": 5.262, "c": 10.485}, "sites": [["Zn", "2a", 0, 0, 0], ["Zn", "4d", 0, 0.5, 0.25], ["Be", "2b", 0, 0, 0.5], ["S", "8i", 0.2329, 0.2329, 0.382]], "relaxed_in": "r²SCAN", "starting_structure": "a calculated one from the Alexandria database"}, "values": {"powder_d_pm_per_V": 6.32, "largest_d_with_pump_and_harmonic_polarised_alike_pm_per_V": 8.63, "light_polarised_for_that_d": "along [221]", "d_pm_per_V": {"d14": -7.47}, "refractive_indices_for_light_polarised": {"across c": 2.311, "along c": 2.303}, "miller_ratio_pm_per_V": 0.078}, "ground_state": {"method": "r²SCAN", "program": "dft", "energy_above_hull_meV_per_atom": 12, "magnetic_order": "none"}, "run_times": {"this_property": ["r²SCAN DFPT Raman tensors and χ⁽²⁾ with their ground state (8 atoms, 3×3×3 k-mesh, 7×7×7 k-mesh for the density and further k-points of its own for the field's response): 37 s on 16 vCPUs (AMD EPYC)."]}}